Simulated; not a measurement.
{"formula": "Y2GaSi2", "space_group": "P4/mbm", "property": "plasma frequency and Fermi velocity", "method": {"name": "r²SCAN", "program": "The DFT code and BoltzTraP2 26.3.1", "known_error": "In our tests on 28 metals, its plasma frequencies missed the measured ones by 13% in the median and were mostly too high, most of all in the magnets Fe and FeSn, at 1.7 and 2.6 times the measured."}, "notes": ["BoltzTraP2 interpolated the bands from 270 irreducible k-points. The sums over the Fermi surface are at 300 K, without spin–orbit coupling. The plasma frequency is Drude's, unscreened. All electrons are taken to have one mean free path λ, which isn't calculated. Correlations that make electrons heavier are left out."], "caution": "The crystal's structure or ground state is in some doubt; see the notes after the results.", "structure": {"cell": {"a": 6.971, "c": 4.229}, "sites": [["Y", "4g", 0.1801, 0.6801, 0], ["Ga", "2b", 0, 0, 0.5], ["Si", "4h", 0.3808, 0.8808, 0.5]], "relaxed_in": "r²SCAN", "starting_structure": "a calculated one from the Alexandria database"}, "values": {"plasma_frequency_eV": 3.96, "rms_fermi_velocity_1e5_m_per_s": 6.26, "resistivity_times_mean_free_path_1e-16_ohm_m2": 20.4, "lowest_plasma_frequency_eV": 3.7, "highest_plasma_frequency_eV": 4.08, "resistivity_times_mean_free_path_along_best_axis_1e-16_ohm_m2": 19.7, "resistivity_times_mean_free_path_along_worst_axis_1e-16_ohm_m2": 21.9}, "ground_state": {"method": "r²SCAN", "program": "dft", "energy_above_hull_meV_per_atom": 66, "magnetic_order": "none"}, "notes_on_the_results": {"notes": ["The plasma frequency is 4.08 eV in the ab plane and 3.70 along c, with a root mean square of 3.96. On their own k-mesh, these sums have 0.31 states per eV and atom at the Fermi level.", "The resistivity times λ is 19.7 × 10⁻¹⁶ Ω m² in the ab plane and 21.9 along c, with a harmonic mean of 20.4.", "The remaining notes are on the crystal's structure and ground state.", "Another structure of this formula, one built by analogy with a form of Y₂AlSi₂, in space group Immm, lies 16 meV per atom below the crystal."]}, "run_times": {"this_property": ["r²SCAN single point with band energies (10 atoms, 216 k-points, bands at 48 k-points): 13 s on 4 vCPUs (AMD EPYC).", "r²SCAN single point with band energies, 4 runs (10 atoms, 216 k-points): from 4 s (bands at 110 k-points) to 11 s (bands at 320 k-points) on 16 vCPUs (AMD EPYC), summing to 30 s.", "BoltzTraP2, band interpolation and Boltzmann transport, 3 runs (10 atoms, 5 bands): from 5 s (110 irreducible k-points) to 6 s (48 irreducible k-points) on 4 vCPUs (AMD EPYC), summing to 16 s.", "Together these used 9.9 vCPU-minutes."]}}